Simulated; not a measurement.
{"formula": "SrCuO2", "space_group": "Cmcm", "property": "surface energy and band edges", "of": {"face": "(0 1 0)", "termination": "O, with Sr at 0.18 Å beneath it as cut"}, "method": {"name": "r²SCAN on a slab, with HSE06 for the band edges that are marked so", "program": "dft", "known_error": "Magnets with a gap are untested, and on ten faces of other crystals ionisation energies were on average 0.8 eV too low in r²SCAN and 0.4 eV off in HSE06, and up to 1.7 and 1.1 too low."}, "notes": ["The slab was started in the crystal's magnetic order, and no other was tried at the face.", "The moments are sizes, for each element's outermost atoms, however deep those lie. Each is within a sphere whose radius is about 0.4 of its atom's shortest bond, so a change in that bond at the face changes the value by that alone.", "The cut breaks 14.2 Sr–O (2.48 Å) bonds per nm², for the two new faces together.", "The slab's atoms weren't shaken in DFT, so any distortion that orders the orbitals at the face may have been missed. In our tests with a U on six faces whose ions have a choice of orbitals, shaking lowered two surface energies, by 12 and 23%.", "The slab is bare and stoichiometric. A learned potential (PET-OMat) chose its cut and starting positions, from which r²SCAN relaxed it, with its middle held. A reconstruction may have been missed.", "The remaining notes are on the crystal's structure and ground state.", "r²SCAN can choose the wrong magnetic order, or give one to a crystal that really has none."], "caution": "The crystal's structure or ground state is in some doubt; see the notes after the results.", "structure": {"cell": {"a": 3.591, "b": 16.222, "c": 3.913}, "sites": [["Sr", "4c", 0, 0.168, 0.25], ["Cu", "4c", 0, 0.4384, 0.25], ["O", "4c", 0, 0.321, 0.25], ["O", "4c", 0, 0.5553, 0.25]], "relaxed_in": "r²SCAN", "starting_structure": "a calculated one from the Materials Project", "slab": {"atoms": 48, "thickness_A": 24.3, "surface_cell": {"a": 5.31, "b": 5.31, "gamma": 85.1}}}, "values": {"surface_energy_J_per_m2": 0.72, "ionisation_energy_eV": 2.96, "electron_affinity_eV": 1.83, "ionisation_energy_hse06_eV": 4.16, "electron_affinity_hse06_eV": 0.85, "gap_at_face_eV": 1.12, "tensile_surface_stress_averaged_over_directions_N_per_m": 1.8, "outer_atoms_move_out_from_slab_middle_A": {"O": -0.01}, "moment_within_spheres_of_topmost_atoms_μB": {"Cu": 0.48}, "their_moment_within_spheres_in_the_crystal_μB": {"Cu": 0.5}}, "ground_state": {"method": "r²SCAN", "program": "dft", "energy_above_hull_meV_per_atom": 0, "magnetic_order": "antiferromagnetic"}, "notes_on_the_results": {"notes": ["The remaining notes are on the crystal's structure and ground state.", "Without a U, the gap in r²SCAN of a compound with moments on an open d shell can be several times too narrow."]}, "run_times": {"this_property": ["The learned potential PET-OMat, first guess at the structure, which DFT may not use (16 atoms): 8 s on 4 vCPUs (Intel Xeon).", "The learned potential PET-OMat, screening and relaxations of candidate slabs, 4 runs: from 42 s (at most 96 atoms, 1 face) to 4.6 min (at most 96 atoms, 13 faces) on 16 vCPUs, summing to 7.3 min.", "r²SCAN relaxation in a fixed cell, 6 runs (spin-polarised, cell with vacuum): from 2.1 min (32 atoms, 16 k-points, 5 steps) to 12 min (80 atoms, 12 k-points, 4 steps) on 16 vCPUs, summing to 31 min.", "r²SCAN single point, 12 runs (spin-polarised): from 13 s (16 atoms, 144 k-points) to 5.2 min (80 atoms, 16 k-points, cell with vacuum) on 16 vCPUs, summing to 17 min.", "r²SCAN single point with band energies, 3 runs (spin-polarised, cell with vacuum): from 3.0 min (48 atoms, 24 k-points, bands at 29 k-points) to 17 min (80 atoms, 16 k-points, bands at 20 k-points) on 16 vCPUs, summing to 24 min.", "r²SCAN single point with band energies (16 atoms, 36 k-points, bands at 1 k-point, spin-polarised): 31 s on 4 vCPUs (Intel Xeon).", "HSE06 single point with band energies (16 atoms, 36 k-points, bands at 7 k-points, spin-polarised): 3.3 min on 16 vCPUs (AMD EPYC).", "HSE06 single point, 3 runs (spin-polarised, cell with vacuum): from 9.4 min (32 atoms, 9 k-points) to 53 min (48 atoms, 6 k-points) on 16 vCPUs, summing to 83 min.", "Together these used 44 vCPU-hours.", "These runs were for 3 cuts of its faces together."]}}